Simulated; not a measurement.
{"conductor": "Al (fcc)", "space_group": "Fm-3m (225)", "shape": "a free-standing wire along [111]", "atoms_in_the_bare_cut's_repeat": "Al31", "nominal_diameter_nm_at_r²SCAN's_lattice": 0.95, "series": ["The wires of Al (fcc) along [111]"], "about": "The ballistic conductance counts the channels that are open along the current, with the atoms at rest. It's the most that this perfect periodic structure could pass, with ideal contacts, and isn't a resistivity: a real line conducts far less once it's longer than a mean free path, and roughness can scatter its surface's states most.", "method": "Plane-wave PAW DFT in VASP, in r²SCAN, PBEsol and RPBE, at 450 eV, with the datasets Al, about 11 Å of vacuum and no dipole correction. The structure is r²SCAN's, and in PBEsol and RPBE it's scaled evenly to that method's own bulk volume, without being relaxed again. The self-consistent run, which gives the work function, has a Gaussian smearing of 0.06 eV, and k-points that span 60 Å or more. In its fixed potential we took the bands and their slopes at 28 k-points in r²SCAN, on a mesh that is 3 times as fine near the Fermi level. Our own script then continued each level linearly across its cell of that mesh, found the chemical potential at 300 K, and averaged the number of open channels over the electrons' energies. The bulk's values are calculated likewise, along the same direction. The nominal diameter and cross-section are those of a cylinder that holds the conductor's atoms at the bulk's mean volume for an atom. The excess energy is at 0 K, over as much of the bulk crystal as its atoms make. 1 fΩ m² is 10⁻¹⁵ Ω m², and one quantum is 77.5 µS.", "structure_found_by": "Of the round cuts of about this diameter through the crystal, we took the one that breaks the fewest bonds for its girth, by a count of bonds and not by DFT. It keeps r²SCAN's bulk lattice along its axis, in the shortest repeat. PBEsol relaxed all its atoms, both as cut and from a shaken start with no symmetry. The shaken one ended no lower, to within 9 meV, so r²SCAN then relaxed the other. Longer repeats and other packings weren't searched, so it needn't be the lowest form, and a real wire might reconstruct or break up. r²SCAN's relaxation has 0.1 eV of smearing, and k-points that span 40 Å or more. With those it also tried a start with parallel moments and one with mixed signs. No moment of 0.1 μB stayed that lowers the cell by 3 meV, so the final runs start with no spin.", "tests": "Our sums gave free electrons' exact conductance within 1% in one, two and three dimensions, but they can miscount at a node or a small gap, usually upwards, unless the mesh there is very fine. Several metals' bulk conductances are within about 1% of those that a second code, our DFT code, gave by another method, and CoSi's and CuAl2's within 3%. A finer mesh moved most tested bulks' by at most about 1%. In six wires, of Cu, Ru, Mo, NiAl, CoSi and NbAs, a cutoff of 600 eV, 5 Å more vacuum or denser k-points in the self-consistent run moved r²SCAN's conductance by at most 1.3%, its excess energy by 0.2% and its work function by 0.09 eV (2%). Two other settings matter more. ", "lab_check": "The conductance hasn't been checked against measurements. The work functions missed our check, on 24 clean faces of ten elements, in films of 1.5 nm or more, against Derry, Kern and Worth's recommended values (as arXiv:1902.07811 quotes them). On average r²SCAN's were 0.28 eV (5.9%) off, PBEsol's 0.20 eV (4.2%) and RPBE's 0.41 eV (8.7%), mostly too low, where our mark was 5%. Their changes between faces were 38 to 43% off, against a mark of 35%, though about 89% had the right sign.", "results": {"r²SCAN": {"ballistic_conductance_along": {"[111]": {"in_quanta_of_2e2_over_h": 6.86, "per_area_of_the_cross_section_per_fOhm_m2": 0.746, "the_bulk's_per_fOhm_m2": 1.41, "over_the_bulk's": 0.531, "quanta_with_the_chemical_potential_shifted_by_eV": {"-0.2": 6.6, "-0.1": 6.3, "+0.1": 9.74, "+0.2": 8.69}, "conductivity_over_the_bulk's_if_all_states_had_one_lifetime": 0.312}}, "density_of_states_at_the_chemical_potential_per_eV_and_atom_of_the_conductor": 0.641, "the_bulk's_density_of_states": 0.375, "work_function_eV": 3.86, "excess_energy_eV_per_atom": 0.494, "excess_energy_per_nominal_surface_J_m2": 1.19}, "PBEsol": {"lengths_scaled_by": 1.0072, "ballistic_conductance_along": {"[111]": {"in_quanta_of_2e2_over_h": 8.52, "per_area_of_the_cross_section_per_fOhm_m2": 0.914, "the_bulk's_per_fOhm_m2": 1.48, "over_the_bulk's": 0.619, "quanta_with_the_chemical_potential_shifted_by_eV": {"-0.2": 6.94, "-0.1": 7.09, "+0.1": 10.5, "+0.2": 8.4}, "conductivity_over_the_bulk's_if_all_states_had_one_lifetime": 0.379}}, "density_of_states_at_the_chemical_potential_per_eV_and_atom_of_the_conductor": 0.83, "the_bulk's_density_of_states": 0.405, "work_function_eV": 3.87, "excess_energy_eV_per_atom": 0.519, "excess_energy_per_nominal_surface_J_m2": 1.23}, "RPBE": {"lengths_scaled_by": 1.0187, "ballistic_conductance_along": {"[111]": {"in_quanta_of_2e2_over_h": 8.68, "per_area_of_the_cross_section_per_fOhm_m2": 0.911, "the_bulk's_per_fOhm_m2": 1.46, "over_the_bulk's": 0.624, "quanta_with_the_chemical_potential_shifted_by_eV": {"-0.2": 6.93, "-0.1": 7.09, "+0.1": 10.6, "+0.2": 8.14}, "conductivity_over_the_bulk's_if_all_states_had_one_lifetime": 0.398}}, "density_of_states_at_the_chemical_potential_per_eV_and_atom_of_the_conductor": 0.854, "the_bulk's_density_of_states": 0.411, "work_function_eV": 3.82, "excess_energy_eV_per_atom": 0.412, "excess_energy_per_nominal_surface_J_m2": 0.95}}, "agreement_on_the_conductance_per_area": {"[111]": {"range_across_methods_as_percent_of_their_mean": 20, "it_is": "below the bulk's in every method"}}, "inside_the_wire": {"about": "In r²SCAN. The shares of the conductance along [111] weigh each state by its projections on the atoms' spheres, which favour d orbitals.", "a_bond_joins_atoms_of_the_ideal_cut_within_A": 3.38, "percent_of_the_bulk's_bonds_lost": 29, "mean_change_in_a_bond's_length_percent": -2.3, "widest_distance_across_between_nuclei_A": 8.3, "percent_of_atoms_that_lost_a_bond": 77, "percent_of_the_conductance_on_those": 77}, "structure_in_r²SCAN": {"repeat_A": [[6.908, 0.0, 0.0]], "currents'_directions": {"[111]": [1.0, 0.0, 0.0]}, "atoms_A": [["Al", 0.0, 4.9, 8.487], ["Al", 4.628, 5.679, 9.836], ["Al", 2.28, 6.458, 8.487], ["Al", 2.28, 4.121, 7.138], ["Al", 4.628, 3.342, 8.487], ["Al", 2.28, 4.121, 9.836], ["Al", 4.628, 5.679, 7.138], ["Al", 0.0, 7.345, 9.899], ["Al", 0.0, 2.455, 7.075], ["Al", 0.0, 7.346, 7.075], ["Al", 0.0, 4.9, 5.663], ["Al", 0.0, 4.9, 11.311], ["Al", 0.0, 2.454, 9.899], ["Al", 4.633, 8.02, 8.487], ["Al", 4.633, 3.34, 5.785], ["Al", 2.275, 6.46, 11.189], ["Al", 2.275, 1.78, 8.487], ["Al", 4.633, 3.34, 11.189], ["Al", 2.275, 6.46, 5.785], ["Al", 2.363, 8.809, 7.153], ["Al", 2.363, 4.101, 4.435], ["Al", 2.363, 8.809, 9.821], ["Al", 2.363, 1.79, 5.769], ["Al", 4.545, 8.01, 11.205], ["Al", 4.545, 5.699, 12.539], ["Al", 2.363, 1.79, 11.205], ["Al", 4.545, 8.01, 5.769], ["Al", 4.545, 5.7, 4.435], ["Al", 4.545, 0.991, 7.153], ["Al", 4.545, 0.991, 9.821], ["Al", 2.363, 4.1, 12.539]]}, "run_times": ["r²SCAN relaxation of a bulk crystal, in VASP, 2 runs (1 atoms): 12 to 28 s each on 16 vCPUs (AMD EPYC).", "r²SCAN bands of a bulk crystal, in VASP (1 atoms): 173 s on 16 vCPUs (AMD EPYC).", "PBEsol relaxation of a bulk crystal, in VASP, 2 runs (1 atoms): 6 to 7 s each on 16 vCPUs (AMD EPYC).", "PBEsol bands of a bulk crystal, in VASP (1 atoms): 65 s on 16 vCPUs (AMD EPYC).", "RPBE relaxation of a bulk crystal, in VASP, 2 runs (1 atoms): 6 to 8 s each on 16 vCPUs (AMD EPYC).", "RPBE bands of a bulk crystal, in VASP (1 atoms): 56 s on 16 vCPUs (AMD EPYC).", "PBEsol relaxation of a wire, in VASP, 2 runs (31 atoms): 158 to 220 s each on 32 vCPUs (AMD EPYC, Intel Xeon).", "r²SCAN relaxation of a wire, in VASP (31 atoms): 335 s on 32 vCPUs (AMD EPYC).", "r²SCAN single point of a wire, in VASP, 2 runs (31 atoms): 320 to 354 s each on 32 vCPUs (AMD EPYC, Intel Xeon).", "r²SCAN bands of a wire, in VASP (31 atoms): 832 s on 32 vCPUs (Intel Xeon).", "r²SCAN single point of a bulk crystal, in VASP (1 atoms): 54 s on 16 vCPUs (AMD EPYC).", "PBEsol bands of a wire, in VASP (31 atoms): 320 s on 32 vCPUs (AMD EPYC).", "PBEsol single point of a bulk crystal, in VASP (1 atoms): 13 s on 16 vCPUs (AMD EPYC).", "RPBE bands of a wire, in VASP (31 atoms): 608 s on 32 vCPUs (Intel Xeon).", "RPBE single point of a bulk crystal, in VASP (1 atoms): 50 s on 16 vCPUs (AMD EPYC)."]}